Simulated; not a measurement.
{"formula": "Ba2Ga6O11", "space_group": "Pnnm", "property": "point defect", "of": {"defect": "C on O's site", "site": ["O", "8h", 0.1442, 0.951, 0.1633]}, "method": {"name": "HSE06 supercell at one k-point, with the atoms held where r²SCAN left them after a search in PBEsol, and corrected for its size", "program": "VASP 6.6.1, with our DFT code for the band gap and the permittivities, and pydefect 0.10.1 for the correction"}, "notes": ["The remaining notes are on the crystal's structure and ground state.", "The gap in r²SCAN is typically 20 to 30% too narrow, by our tests."], "caution": "Some of these results are doubtful; see the notes after them.", "structure": {"cell": {"a": 5.096, "b": 22.998, "c": 8.805}, "sites": [["Ba", "4g", 0.0335, 0.155, 0], ["Ba", "4g", 0.3936, 0.6402, 0], ["Ga", "2a", 0, 0, 0], ["Ga", "2c", 0, 0.5, 0], ["Ga", "4e", 0, 0, 0.3328], ["Ga", "8h", 0.0103, 0.4272, 0.3207], ["Ga", "8h", 0.1137, 0.2868, 0.2058], ["O", "4g", 0.0605, 0.2989, 0], ["O", "4g", 0.3275, 0.0546, 0], ["O", "4g", 0.3279, 0.456, 0], ["O", "8h", 0.0063, 0.6529, 0.3208], ["O", "8h", 0.0278, 0.7835, 0.2632], ["O", "8h", 0.1442, 0.951, 0.1633], ["O", "8h", 0.1777, 0.548, 0.1576]], "relaxed_in": "r²SCAN", "starting_structure": "a calculated one from the Materials Project"}, "values": {"host_band_gap_eV": 4.54, "stable_charges": [4, 2, 0, -1, -2], "further_charges_may_be_stable": true, "transition_levels": [{"charges": "+4/+2", "above_valence_band_eV": 2.05, "below_conduction_band_eV": 2.48}, {"charges": "+2/0", "above_valence_band_eV": 2.48, "below_conduction_band_eV": 2.05}, {"charges": "0/-1", "above_valence_band_eV": 2.71, "below_conduction_band_eV": 1.83}, {"charges": "-1/-2", "above_valence_band_eV": 4.04, "below_conduction_band_eV": 0.5}]}, "ground_state": {"method": "r²SCAN", "program": "our DFT code", "energy_above_hull_meV_per_atom": 0, "magnetic_order": "none"}, "notes_on_the_results": {"notes": ["Charges from +4 to −2 were calculated, in a supercell of 152 atoms whose images lie 10.2 Å apart. There, at one mean-value k-point, away from Γ, VASP relaxed 27 defect structures with PBEsol, and then, with r²SCAN, the best at each charge that the defect held. A relaxation stops, often at its first step in the second functional, once it is predicted to gain under 4 meV more in the first or 8 meV in the second, and that gain is counted. One that runs out of steps may have up to 50 meV left. The size correction (after Kumagai and Oba) uses a static permittivity of 11.5 to 13.1 by axis. Of three sites it is on the one that is lowest at a charge of −2, by 0.18 and 0.95 eV in PBEsol. Its other charges were started only there, and on another site its levels may differ. Of the seven sites that O has, only three were calculated.", "VASP then ran HSE06 on seven of the defect's structures and on the perfect cell, with the atoms held. Those are the states that were stable in r²SCAN or might become so, and the hybrid hasn't tested any other charge. The valence-band top is the perfect cell's highest level, moved by r²SCAN's step from its k-point to the true top, and the gap of 4.5 eV is HSE06's by our DFT code.", "As the Fermi level rises through the gap, the defect's charge goes from +4 to +2, then 0, then −1, then −2. (+4/+2) lies 2.05 eV above the valence-band top and 2.48 eV below the conduction-band bottom. It takes more than one electron at once (negative U), and there the charge +3 lies 0.31 eV higher. (+2/0) lies 2.48 eV above the valence-band top and 2.05 eV below the conduction-band bottom. It takes more than one electron at once, but there the charge +1 lies 0.04 eV higher, so near that a negative U isn't shown. (0/−1) lies 2.71 eV above the valence-band top and 1.83 eV below the conduction-band bottom. (−1/−2) lies 4.04 eV above the valence-band top and 0.50 eV below the conduction-band bottom.", "Counting from the valence-band top, the study from r²SCAN's energies, in the same gap, has (+4/+2) at 1.90 eV; (+2/0) at 2.26 eV; (0/−1) at 2.74 eV; (−1/−2) at 4.04 eV.", "At a charge of −2, it has 3 Ga at 1.88 to 1.96 Å, where O had 3 Ga at 1.85 to 2.01 Å, and lies 0.3 Å off the site. At a charge of −1, with one unpaired electron and 71% of the atoms' spin on one C, it has 3 Ga at 1.90 to 1.97 Å, where O had 3 Ga at 1.85 to 2.01 Å. At a charge of 0, with two unpaired electrons and 64% of the atoms' spin on one C, it has 3 Ga at 1.92 to 2.14 Å, where O had 3 Ga at 1.85 to 2.01 Å. At a charge of +2, it has 1 O at 1.28 Å and 2 Ga at 1.94 to 2.00 Å, where O had 3 Ga at 1.85 to 2.01 Å (of which 1 Ga is now 3.34 Å away), and lies 1.2 Å off the site, and one O atom has moved 1.0 Å off its site. At a charge of +4, it has 2 O at 1.27 to 1.31 Å and 1 Ga at 1.98 Å, where O had 3 Ga at 1.85 to 2.01 Å (of which 2 Ga are now 2.53 to 3.25 Å away), and lies 1.0 Å off the site, and one O atom has moved 2.2 Å towards the defect's site.", "At a charge of +4, HSE06 leaves a force of 0.9 eV/Å, net of any in the perfect cell, on an atom, so that state might gain up to some tenths of an eV by relaxing.", "No charge more positive than +4 was calculated, though it may reach one, so a level may be missing. Each charge's spin was chosen at a k-point that splits degenerate levels, and in PBEsol unless another came close there, so a higher one may be the true one. Only the nearest neighbours are listed, so longer bonds may be left out.", "HSE06 often makes so wide a gap too narrow, by a few tenths of an eV or, in the widest, by over 2 eV, so levels may lie further from one edge or both than is given, and one just inside the true gap may be missed."], "on_the_method": {"known_error": "Only two deep acceptors' levels were checked, which were 0.06 and 0.13 eV deeper than measured."}}, "run_times": {"this_property": ["Our DFT code, r²SCAN single point (76 atoms, 15 k-points): 15 s on 16 vCPUs (AMD EPYC).", "Our DFT code, HSE06 single point with band energies (76 atoms, 6 k-points, bands at 1 k-point): 6.0 min on 32 vCPUs (Intel Xeon).", "Our DFT code, r²SCAN single point with band energies (76 atoms, 24 k-points, bands at 4 k-points): 31 s on 16 vCPUs (AMD EPYC).", "Our DFT code, r²SCAN DFPT Γ-point phonons, permittivity and Born charges with their ground state (76 atoms, 15 k-points, further k-points of its own for the field's response): 10 min on 16 vCPUs (AMD EPYC).", "pydefect, finite-size charge corrections, 34 runs: 2 to 5 s each on 4 vCPUs, summing to 1.7 min.", "Its runs, timed or not, include those on the perfect crystal, and the semilocal search for the defect's structures."]}}